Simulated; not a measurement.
{"material": "amorphous Ga₁O₁.₂₉N₀.₁₄ on GaN", "family": "amorphous insulators on GaN and silicon carbide", "design": {"channel": "GaN", "host": "Ga", "guest": null, "share": 0.1, "nitrogen": 0.1}, "what": "one periodic stack of amorphous Ga₁O₁.₂₉N₀.₁₄ and GaN(0001), with two interfaces", "formula": "Ga175H18N129O78", "method": "Quenched from the melt with the learned potential PET-MAD, and partly relaxed in r²SCAN with the channel's inner planes held. The barriers use this stack's line-up, HSE06 edges for the channel, and dielectric-dependent PBE0 edges for the vibrating glass. The channel is two mirrored halves, whose backs are capped with hydrogen and face each other across a gap.", "check_against_measurements": {"summary": "Barriers for holes were compared with 18 photoemission values from three groups, mostly of simple oxides on GaN. A change of insulator within one group's values was 0.63 eV off, against 1.03 eV for predicting no change, but among the metal oxides alone it was hardly better than predicting no change. Barriers for electrons failed the same check (1.6 eV off, no better than no change), and oxynitrides, the interface's own dipole and the other properties are unchecked.", "properties": {"barrier for holes": {"bar": "missed, with an error in a change of 0.63 eV, where 0.5 was allowed and predicting no change gives 1.03", "least_change_taken_as_resolved": "0.65 eV"}}, "failed": {"barrier for electrons": "an error in a change of 1.63 eV, against a bar of 0.50 and 1.60 for predicting no change"}}, "known_limit": "Against 12 measured cases on GaN and SiC, ten of this method's conduction edges were within about 0.8 eV, as often high as low. MgO's was about 3 eV too low, and that of an oxide of Al and Ti 1.5 eV too high. So a change in the barrier for electrons between insulators was no better than predicting none.", "caveats": ["By our own rule, a cell is partly crystallised if its cations' strongest Bragg peak is over half a perfect crystal's. Glassy ones have 0.15 to 0.4 of it, and some lie between.", "The hybrid's gaps of these glasses can miss those of real films by about 2 eV either way. Silica's is 9.9 eV against a measured 8.9 (Afanas'ev and Stesmans, 2000), and MgO's barriers on GaN are 2.3 eV for holes and 0.1 for electrons, against a measured 1.2 and 2.8 (Supardan and colleagues, 2019)."], "against_photoemission": "This very pair wasn't compared. In the check's Ga₂O₃ on GaN, the insulator's conduction edge over the channel's valence edge is 0.38 eV below one group's measured value, and the barrier for holes is within 0.1 eV of one group's measured value. Nitrogen moves the valence edge, and this design may miss by another amount.", "quench_ps": 14.1, "partly_crystallised": false, "strongest_bragg_peak_of_the_cations": 0.25, "barriers_ev": {"electrons": 0.583, "holes": 0.55}, "r2scan_gap_at_one_k_point_ev": 1.071, "largest_force_left_ev_angstrom": 0.059, "structure_from_learned_potential": {"lattice_angstrom": [[9.567, 5.524, 0.0], [-9.567, 5.524, 0.0], [0.0, 0.0, 48.542]], "sites_fractional": [["Ga", 0.9974, 0.4977, 0.5791], ["Ga", 0.1665, 0.8312, 0.5748], ["Ga", 0.0013, 0.9998, 0.5764], ["Ga", 0.1656, 0.3348, 0.5768], ["Ga", 0.331, 0.6649, 0.5789], ["Ga", 0.3314, 0.1658, 0.5758], ["Ga", 0.5021, 0.5005, 0.5781], ["Ga", 0.6671, 0.8319, 0.5786], ["Ga", 0.4996, 0.0007, 0.5767], ["Ga", 0.6669, 0.3283, 0.5774], ["Ga", 0.8347, 0.6669, 0.577], ["Ga", 0.8313, 0.1606, 0.5788], ["N", 0.1658, 0.6635, 0.5641], ["N", 0.3331, 0.0003, 0.5637], ["N", 0.1657, 0.1666, 0.5636], ["N", 0.3376, 0.5036, 0.565], ["N", 0.4992, 0.8315, 0.5657], ["N", 0.5013, 0.3336, 0.5648], ["N", 0.667, 0.6658, 0.5648], ["N", 0.8333, 0.9964, 0.5647], ["N", 0.6673, 0.1641, 0.5642], ["N", 0.831, 0.4981, 0.5654], ["N", 0.0001, 0.8326, 0.5638], ["N", 0.9942, 0.3293, 0.5646], ["Ga", 0.1666, 0.6653, 0.5243], ["Ga", 0.3337, 0.0003, 0.5237], ["Ga", 0.1664, 0.1669, 0.5239], ["Ga", 0.3342, 0.5009, 0.5247], ["Ga", 0.4997, 0.8324, 0.525], ["Ga", 0.5006, 0.334, 0.5244], ["Ga", 0.6665, 0.6666, 0.5246], ["Ga", 0.8331, 0.9998, 0.5246], ["Ga", 0.6673, 0.1665, 0.5243], ["Ga", 0.8335, 0.4997, 0.5248], ["Ga", 0.9997, 0.8334, 0.5238], ["Ga", 0.9986, 0.3326, 0.5248], ["N", 0.0, 0.5, 0.5113], ["N", 0.1667, 0.8333, 0.5113], ["N", 0.0, 0.0, 0.5113], ["N", 0.1667, 0.3333, 0.5113], ["N", 0.3333, 0.6667, 0.5113], ["N", 0.3333, 0.1667, 0.5113], ["N", 0.5, 0.5, 0.5113], ["N", 0.6667, 0.8333, 0.5113], ["N", 0.5, 0.0, 0.5113], ["N", 0.6667, 0.3333, 0.5113], ["N", 0.8333, 0.6667, 0.5113], ["N", 0.8333, 0.1667, 0.5113], ["Ga", 0.0, 0.5, 0.471], ["Ga", 0.1667, 0.8333, 0.471], ["Ga", 0.0, 0.0, 0.471], ["Ga", 0.1667, 0.3333, 0.471], ["Ga", 0.3333, 0.6667, 0.471], ["Ga", 0.3333, 0.1667, 0.471], ["Ga", 0.5, 0.5, 0.471], ["Ga", 0.6667, 0.8333, 0.471], ["Ga", 0.5, 0.0, 0.471], ["Ga", 0.6667, 0.3333, 0.471], ["Ga", 0.8333, 0.6667, 0.471], ["Ga", 0.8333, 0.1667, 0.471], ["N", 0.1667, 0.6667, 0.4578], ["N", 0.3333, 1.0, 0.4578], ["N", 0.1667, 0.1667, 0.4578], ["N", 0.3333, 0.5, 0.4578], ["N", 0.5, 0.8333, 0.4578], ["N", 0.5, 0.3333, 0.4578], ["N", 0.6667, 0.6667, 0.4578], ["N", 0.8333, 1.0, 0.4578], ["N", 0.6667, 0.1667, 0.4578], ["N", 0.8333, 0.5, 0.4578], ["N", 0.0, 0.8333, 0.4578], ["N", 1.0, 0.3333, 0.4578], ["Ga", 0.1667, 0.6667, 0.4175], ["Ga", 0.3333, 1.0, 0.4175], ["Ga", 0.1667, 0.1667, 0.4175], ["Ga", 0.3333, 0.5, 0.4175], ["Ga", 0.5, 0.8333, 0.4175], ["Ga", 0.5, 0.3333, 0.4175], ["Ga", 0.6667, 0.6667, 0.4175], ["Ga", 0.8333, 1.0, 0.4175], ["Ga", 0.6667, 0.1667, 0.4175], ["Ga", 0.8333, 0.5, 0.4175], ["Ga", 0.0, 0.8333, 0.4175], ["Ga", 1.0, 0.3333, 0.4175], ["N", 0.0, 0.5, 0.4043], ["N", 0.1667, 0.8333, 0.4043], ["N", 0.0, 0.0, 0.4043], ["N", 0.1667, 0.3333, 0.4043], ["N", 0.3333, 0.6667, 0.4043], ["N", 0.3333, 0.1667, 0.4043], ["N", 0.5, 0.5, 0.4043], ["N", 0.6667, 0.8333, 0.4043], ["N", 0.5, 0.0, 0.4043], ["N", 0.6667, 0.3333, 0.4043], ["N", 0.8333, 0.6667, 0.4043], ["N", 0.8333, 0.1667, 0.4043], ["Ga", 0.0, 0.5, 0.364], ["Ga", 0.1667, 0.8333, 0.364], ["Ga", 0.0, 0.0, 0.364], ["Ga", 0.1667, 0.3333, 0.364], ["Ga", 0.3333, 0.6667, 0.364], ["Ga", 0.3333, 0.1667, 0.364], ["Ga", 0.5, 0.5, 0.364], ["Ga", 0.6667, 0.8333, 0.364], ["Ga", 0.5, 0.0, 0.364], ["Ga", 0.6667, 0.3333, 0.364], ["Ga", 0.8333, 0.6667, 0.364], ["Ga", 0.8333, 0.1667, 0.364], ["N", 0.1667, 0.6667, 0.3508], ["N", 0.3333, 1.0, 0.3508], ["N", 0.1667, 0.1667, 0.3508], ["N", 0.3333, 0.5, 0.3508], ["N", 0.5, 0.8333, 0.3508], ["N", 0.5, 0.3333, 0.3508], ["N", 0.6667, 0.6667, 0.3508], ["N", 0.8333, 1.0, 0.3508], ["N", 0.6667, 0.1667, 0.3508], ["N", 0.8333, 0.5, 0.3508], ["N", 0.0, 0.8333, 0.3508], ["N", 1.0, 0.3333, 0.3508], ["H", 0.3333, 1.0, 0.3298], ["H", 0.1667, 0.1667, 0.3298], ["H", 0.3333, 0.5, 0.3298], ["H", 0.5, 0.8333, 0.3298], ["H", 0.6667, 0.6667, 0.3298], ["H", 0.6667, 0.1667, 0.3298], ["H", 0.8333, 0.5, 0.3298], ["H", 0.0, 0.8333, 0.3298], ["H", 1.0, 0.3333, 0.3298], ["Ga", 0.0011, 0.5013, 0.0006], ["Ga", 0.1719, 0.8368, 0.9977], ["Ga", 0.0009, 0.0012, 0.0014], ["Ga", 0.1644, 0.331, 0.9994], ["Ga", 0.3388, 0.6743, 0.9982], ["Ga", 0.3354, 0.1686, 0.0025], ["Ga", 0.5015, 0.5055, 0.0018], ["Ga", 0.6719, 0.8357, 0.9982], ["Ga", 0.5058, 0.0064, 0.0039], ["Ga", 0.6704, 0.3381, 0.0015], ["Ga", 0.8378, 0.6711, 0.0016], ["Ga", 0.8273, 0.1649, 0.9966], ["N", 0.1702, 0.6684, 0.0121], ["N", 0.3342, 0.002, 0.0142], ["N", 0.1672, 0.168, 0.0138], ["N", 0.3309, 0.5024, 0.0119], ["N", 0.5059, 0.8349, 0.0132], ["N", 0.5027, 0.3381, 0.0138], ["N", 0.6698, 0.6702, 0.0135], ["N", 0.8331, 0.0019, 0.0124], ["N", 0.672, 0.1746, 0.0145], ["N", 0.8365, 0.5041, 0.0138], ["N", 0.0061, 0.8363, 0.0133], ["N", 0.9983, 0.3318, 0.0122], ["Ga", 0.1676, 0.6673, 0.0528], ["Ga", 0.3324, 0.9994, 0.054], ["Ga", 0.1664, 0.167, 0.0539], ["Ga", 0.3321, 0.5004, 0.053], ["Ga", 0.501, 0.8324, 0.0534], ["Ga", 0.5007, 0.3339, 0.054], ["Ga", 0.6675, 0.6679, 0.0537], ["Ga", 0.8325, 0.0005, 0.0529], ["Ga", 0.6687, 0.1683, 0.054], ["Ga", 0.8341, 0.5005, 0.0539], ["Ga", 0.0018, 0.834, 0.0535], ["Ga", 0.9991, 0.3323, 0.0527], ["N", 0.0, 0.5, 0.0667], ["N", 0.1667, 0.8333, 0.0667], ["N", 0.0, 0.0, 0.0667], ["N", 0.1667, 0.3333, 0.0667], ["N", 0.3333, 0.6667, 0.0667], ["N", 0.3333, 0.1667, 0.0667], ["N", 0.5, 0.5, 0.0667], ["N", 0.6667, 0.8333, 0.0667], ["N", 0.5, 0.0, 0.0667], ["N", 0.6667, 0.3333, 0.0667], ["N", 0.8333, 0.6667, 0.0667], ["N", 0.8333, 0.1667, 0.0667], ["Ga", 0.0, 0.5, 0.107], ["Ga", 0.1667, 0.8333, 0.107], ["Ga", 0.0, 0.0, 0.107], ["Ga", 0.1667, 0.3333, 0.107], ["Ga", 0.3333, 0.6667, 0.107], ["Ga", 0.3333, 0.1667, 0.107], ["Ga", 0.5, 0.5, 0.107], ["Ga", 0.6667, 0.8333, 0.107], ["Ga", 0.5, 0.0, 0.107], ["Ga", 0.6667, 0.3333, 0.107], ["Ga", 0.8333, 0.6667, 0.107], ["Ga", 0.8333, 0.1667, 0.107], ["N", 0.1667, 0.6667, 0.1202], ["N", 0.3333, 1.0, 0.1202], ["N", 0.1667, 0.1667, 0.1202], ["N", 0.3333, 0.5, 0.1202], ["N", 0.5, 0.8333, 0.1202], ["N", 0.5, 0.3333, 0.1202], ["N", 0.6667, 0.6667, 0.1202], ["N", 0.8333, 1.0, 0.1202], ["N", 0.6667, 0.1667, 0.1202], ["N", 0.8333, 0.5, 0.1202], ["N", 0.0, 0.8333, 0.1202], ["N", 1.0, 0.3333, 0.1202], ["Ga", 0.1667, 0.6667, 0.1605], ["Ga", 0.3333, 1.0, 0.1605], ["Ga", 0.1667, 0.1667, 0.1605], ["Ga", 0.3333, 0.5, 0.1605], ["Ga", 0.5, 0.8333, 0.1605], ["Ga", 0.5, 0.3333, 0.1605], ["Ga", 0.6667, 0.6667, 0.1605], ["Ga", 0.8333, 1.0, 0.1605], ["Ga", 0.6667, 0.1667, 0.1605], ["Ga", 0.8333, 0.5, 0.1605], ["Ga", 0.0, 0.8333, 0.1605], ["Ga", 1.0, 0.3333, 0.1605], ["N", 0.0, 0.5, 0.1737], ["N", 0.1667, 0.8333, 0.1737], ["N", 0.0, 0.0, 0.1737], ["N", 0.1667, 0.3333, 0.1737], ["N", 0.3333, 0.6667, 0.1737], ["N", 0.3333, 0.1667, 0.1737], ["N", 0.5, 0.5, 0.1737], ["N", 0.6667, 0.8333, 0.1737], ["N", 0.5, 0.0, 0.1737], ["N", 0.6667, 0.3333, 0.1737], ["N", 0.8333, 0.6667, 0.1737], ["N", 0.8333, 0.1667, 0.1737], ["Ga", 0.0, 0.5, 0.214], ["Ga", 0.1667, 0.8333, 0.214], ["Ga", 0.0, 0.0, 0.214], ["Ga", 0.1667, 0.3333, 0.214], ["Ga", 0.3333, 0.6667, 0.214], ["Ga", 0.3333, 0.1667, 0.214], ["Ga", 0.5, 0.5, 0.214], ["Ga", 0.6667, 0.8333, 0.214], ["Ga", 0.5, 0.0, 0.214], ["Ga", 0.6667, 0.3333, 0.214], ["Ga", 0.8333, 0.6667, 0.214], ["Ga", 0.8333, 0.1667, 0.214], ["N", 0.1667, 0.6667, 0.2272], ["N", 0.3333, 1.0, 0.2272], ["N", 0.1667, 0.1667, 0.2272], ["N", 0.3333, 0.5, 0.2272], ["N", 0.5, 0.8333, 0.2272], ["N", 0.5, 0.3333, 0.2272], ["N", 0.6667, 0.6667, 0.2272], ["N", 0.8333, 1.0, 0.2272], ["N", 0.6667, 0.1667, 0.2272], ["N", 0.8333, 0.5, 0.2272], ["N", 0.0, 0.8333, 0.2272], ["N", 1.0, 0.3333, 0.2272], ["H", 0.3333, 1.0, 0.2482], ["H", 0.1667, 0.1667, 0.2482], ["H", 0.3333, 0.5, 0.2482], ["H", 0.5, 0.8333, 0.2482], ["H", 0.6667, 0.6667, 0.2482], ["H", 0.6667, 0.1667, 0.2482], ["H", 0.8333, 0.5, 0.2482], ["H", 0.0, 0.8333, 0.2482], ["H", 1.0, 0.3333, 0.2482], ["O", 0.4916, 0.6198, 0.9089], ["O", 0.012, 0.7287, 0.7789], ["Ga", 0.1359, 0.9221, 0.7909], ["O", 0.6138, 0.978, 0.6592], ["O", 0.6877, 0.3309, 0.7134], ["O", 0.0364, 0.1856, 0.7642], ["Ga", 0.478, 0.8893, 0.6852], ["Ga", 0.0135, 0.0232, 0.6781], ["Ga", 0.846, 0.8075, 0.8296], ["O", 0.0059, 0.9942, 0.9629], ["O", 0.5583, 0.8672, 0.8016], ["O", 0.2746, 0.0862, 0.8109], ["O", 0.7729, 0.2713, 0.6617], ["Ga", 0.6909, 0.3691, 0.6762], ["Ga", 0.6707, 0.0552, 0.7913], ["O", 0.856, 0.6785, 0.9632], ["Ga", 0.0206, 0.8406, 0.6298], ["Ga", 0.9067, 0.5388, 0.8442], ["O", 0.6672, 0.3701, 0.9628], ["Ga", 0.0249, 0.724, 0.7409], ["O", 0.5017, 0.586, 0.8489], ["N", 0.3707, 0.7683, 0.8693], ["Ga", 0.3111, 0.9974, 0.74], ["O", 0.0018, 0.4995, 0.6161], ["O", 0.8272, 0.0988, 0.8128], ["Ga", 0.4528, 0.1761, 0.7923], ["N", 0.4593, 0.159, 0.7547], ["O", 0.2035, 0.8438, 0.9609], ["Ga", 0.2645, 0.4926, 0.6918], ["O", 0.8006, 0.5379, 0.9114], ["Ga", 0.3245, 0.8381, 0.6289], ["O", 0.5296, 0.3505, 0.8113], ["O", 0.5007, 0.2734, 0.6649], ["O", 0.3207, 0.6527, 0.814], ["Ga", 0.3634, 0.1086, 0.9074], ["O", 0.1325, 0.9784, 0.7544], ["Ga", 0.4978, 0.319, 0.6284], ["O", 0.5445, 0.4991, 0.6172], ["Ga", 0.3441, 0.2409, 0.6867], ["N", 0.8139, 0.1681, 0.958], ["Ga", 0.9251, 0.7075, 0.8887], ["O", 0.1772, 0.5067, 0.723], ["Ga", 0.5129, 0.6699, 0.9437], ["O", 0.8547, 0.6973, 0.6152], ["Ga", 0.3731, 0.7965, 0.7882], ["O", 0.3066, 0.6675, 0.6181], ["Ga", 0.291, 0.7008, 0.7274], ["N", 0.175, 0.3442, 0.6146], ["O", 0.0337, 0.6315, 0.8765], ["Ga", 0.4612, 0.952, 0.8781], ["Ga", 0.1951, 0.8927, 0.6877], ["O", 0.911, 0.096, 0.6618], ["O", 0.0747, 0.6032, 0.825], ["O", 0.7907, 0.8911, 0.8558], ["O", 0.9744, 0.4825, 0.9623], ["O", 0.367, 0.4093, 0.6943], ["Ga", 0.4325, 0.4069, 0.8337], ["O", 0.217, 0.4896, 0.8651], ["Ga", 0.606, 0.1536, 0.7359], ["Ga", 0.411, 0.6259, 0.8772], ["Ga", 0.8468, 0.7196, 0.6841], ["O", 0.9444, 0.9697, 0.7122], ["Ga", 0.4978, 0.355, 0.9502], ["O", 0.3711, 0.062, 0.8702], ["O", 0.9336, 0.5097, 0.7478], ["N", 0.9087, 0.8443, 0.9078], ["Ga", 0.9898, 0.5524, 0.7891], ["O", 0.1695, 0.8382, 0.6134], ["Ga", 0.664, 0.3707, 0.8962], ["Ga", 0.1652, 0.1873, 0.6278], ["Ga", 0.1338, 0.3023, 0.8575], ["O", 0.8185, 0.4803, 0.8078], ["Ga", 0.6588, 0.2372, 0.8435], ["Ga", 0.8989, 0.2936, 0.8886], ["Ga", 0.651, 0.1365, 0.634], ["O", 0.2774, 0.0718, 0.7044], ["O", 0.8649, 0.6656, 0.7188], ["O", 0.9809, 0.9475, 0.8045], ["Ga", 0.649, 0.1222, 0.9383], ["O", 0.3366, 0.2019, 0.9646], ["O", 0.1092, 0.4267, 0.6673], ["Ga", 0.8632, 0.8337, 0.9441], ["O", 0.133, 0.2954, 0.9611], ["Ga", 0.6903, 0.6584, 0.6347], ["Ga", 0.9992, 0.1291, 0.8001], ["Ga", 0.1922, 0.6483, 0.8561], ["Ga", 0.0128, 0.3835, 0.7411], ["Ga", 0.9593, 0.9882, 0.8825], ["O", 0.5865, 0.1434, 0.8109], ["N", 0.4627, 0.0042, 0.9167], ["O", 0.3289, 0.1876, 0.6142], ["O", 0.6878, 0.8092, 0.9593], ["Ga", 0.2233, 0.4688, 0.7995], ["O", 0.0274, 0.0045, 0.6152], ["O", 0.2013, 0.1124, 0.9132], ["O", 0.0372, 0.3876, 0.9126], ["O", 0.7388, 0.5486, 0.6657], ["O", 0.6499, 0.5005, 0.7596], ["N", 0.9558, 0.1625, 0.8732], ["Ga", 0.3681, 0.8764, 0.9469], ["O", 0.3233, 0.8793, 0.6651], ["O", 0.3828, 0.698, 0.6941], ["Ga", 0.6773, 0.5144, 0.7956], ["O", 0.9295, 0.2552, 0.7142], ["O", 0.4957, 0.3004, 0.915], ["Ga", 0.1396, 0.4759, 0.6298], ["O", 0.0782, 0.4511, 0.7776], ["O", 0.6708, 0.807, 0.6163], ["O", 0.4934, 0.9918, 0.7155], ["N", 0.0269, 0.855, 0.6687], ["O", 0.6361, 0.2862, 0.6154], ["O", 0.6082, 0.3508, 0.8611], ["O", 0.2927, 0.9003, 0.7815], ["O", 0.3854, 0.7139, 0.7575], ["O", 0.8509, 0.3517, 0.8555], ["Ga", 0.752, 0.9511, 0.643], ["O", 0.4977, 0.5108, 0.963], ["Ga", 0.8416, 0.5181, 0.9474], ["Ga", 0.0333, 0.0581, 0.742], ["O", 0.7479, 0.7899, 0.6639], ["O", 0.0704, 0.9633, 0.8577], ["Ga", 0.5128, 0.6751, 0.8135], ["O", 0.6912, 0.6846, 0.8073], ["N", 0.1967, 0.8071, 0.7224], ["O", 0.2901, 0.2731, 0.8557], ["O", 0.3949, 0.4795, 0.8002], ["O", 0.3837, 0.715, 0.9598], ["O", 0.4792, 0.9962, 0.6149], ["Ga", 0.7586, 0.4844, 0.7358], ["Ga", 0.791, 0.0536, 0.8498], ["O", 0.7302, 0.1422, 0.7588], ["O", 0.8506, 0.6711, 0.8519], ["O", 0.7768, 0.1021, 0.615], ["Ga", 0.2475, 0.087, 0.8486], ["O", 0.1833, 0.1617, 0.6644], ["O", 0.5172, 0.02, 0.9669], ["Ga", 0.1613, 0.1491, 0.947], ["Ga", 0.9824, 0.321, 0.9463], ["Ga", 0.9285, 0.2656, 0.6772], ["O", 0.6414, 0.0724, 0.8616], ["O", 0.1152, 0.295, 0.8188], ["O", 0.7341, 0.2559, 0.9087]]}, "structure_after_r2scan": {"lattice_angstrom": [[9.567, 5.524, 0.0], [-9.567, 5.524, 0.0], [0.0, 0.0, 48.542]], "sites_fractional": [["Ga", 0.9978, 0.497, 0.5793], ["Ga", 0.1664, 0.8307, 0.5753], ["Ga", 0.0014, 0.999, 0.5767], ["Ga", 0.1659, 0.3342, 0.5773], ["Ga", 0.3311, 0.6645, 0.5794], ["Ga", 0.3312, 0.1651, 0.5762], ["Ga", 0.5028, 0.4998, 0.5783], ["Ga", 0.6675, 0.8311, 0.5788], ["Ga", 0.4995, 0.9998, 0.577], ["Ga", 0.6667, 0.3274, 0.5778], ["Ga", 0.8351, 0.6665, 0.5772], ["Ga", 0.8309, 0.1595, 0.579], ["N", 0.1662, 0.6633, 0.5643], ["N", 0.333, 0.9998, 0.5638], ["N", 0.1658, 0.1661, 0.5638], ["N", 0.3381, 0.5032, 0.5652], ["N", 0.4995, 0.8309, 0.5658], ["N", 0.5013, 0.3326, 0.5649], ["N", 0.6675, 0.665, 0.5648], ["N", 0.8337, 0.9958, 0.5648], ["N", 0.6672, 0.1635, 0.5643], ["N", 0.8311, 0.4974, 0.5656], ["N", 0.0004, 0.8322, 0.5639], ["N", 0.9945, 0.3285, 0.5648], ["Ga", 0.1666, 0.6654, 0.5245], ["Ga", 0.3336, 0.0003, 0.524], ["Ga", 0.1664, 0.1669, 0.5241], ["Ga", 0.3344, 0.5011, 0.5249], ["Ga", 0.4997, 0.8323, 0.5251], ["Ga", 0.5006, 0.3339, 0.5246], ["Ga", 0.6666, 0.6666, 0.5247], ["Ga", 0.8332, 0.9998, 0.5247], ["Ga", 0.6673, 0.1664, 0.5244], ["Ga", 0.8335, 0.4995, 0.525], ["Ga", 0.9999, 0.8334, 0.524], ["Ga", 0.9986, 0.3325, 0.525], ["N", 0.0, 0.5, 0.5113], ["N", 0.1667, 0.8333, 0.5113], ["N", 0.0, 0.0, 0.5113], ["N", 0.1667, 0.3333, 0.5113], ["N", 0.3333, 0.6667, 0.5113], ["N", 0.3333, 0.1667, 0.5113], ["N", 0.5, 0.5, 0.5113], ["N", 0.6667, 0.8333, 0.5113], ["N", 0.5, 0.0, 0.5113], ["N", 0.6667, 0.3333, 0.5113], ["N", 0.8333, 0.6667, 0.5113], ["N", 0.8333, 0.1667, 0.5113], ["Ga", 0.0, 0.5, 0.471], ["Ga", 0.1667, 0.8333, 0.471], ["Ga", 0.0, 0.0, 0.471], ["Ga", 0.1667, 0.3333, 0.471], ["Ga", 0.3333, 0.6667, 0.471], ["Ga", 0.3333, 0.1667, 0.471], ["Ga", 0.5, 0.5, 0.471], ["Ga", 0.6667, 0.8333, 0.471], ["Ga", 0.5, 0.0, 0.471], ["Ga", 0.6667, 0.3333, 0.471], ["Ga", 0.8333, 0.6667, 0.471], ["Ga", 0.8333, 0.1667, 0.471], ["N", 0.1667, 0.6667, 0.4578], ["N", 0.3333, 1.0, 0.4578], ["N", 0.1667, 0.1667, 0.4578], ["N", 0.3333, 0.5, 0.4578], ["N", 0.5, 0.8333, 0.4578], ["N", 0.5, 0.3333, 0.4578], ["N", 0.6667, 0.6667, 0.4578], ["N", 0.8333, 1.0, 0.4578], ["N", 0.6667, 0.1667, 0.4578], ["N", 0.8333, 0.5, 0.4578], ["N", 0.0, 0.8333, 0.4578], ["N", 1.0, 0.3333, 0.4578], ["Ga", 0.1667, 0.6667, 0.4175], ["Ga", 0.3333, 1.0, 0.4175], ["Ga", 0.1667, 0.1667, 0.4175], ["Ga", 0.3333, 0.5, 0.4175], ["Ga", 0.5, 0.8333, 0.4175], ["Ga", 0.5, 0.3333, 0.4175], ["Ga", 0.6667, 0.6667, 0.4175], ["Ga", 0.8333, 1.0, 0.4175], ["Ga", 0.6667, 0.1667, 0.4175], ["Ga", 0.8333, 0.5, 0.4175], ["Ga", 0.0, 0.8333, 0.4175], ["Ga", 1.0, 0.3333, 0.4175], ["N", 0.0, 0.5, 0.4043], ["N", 0.1667, 0.8333, 0.4043], ["N", 0.0, 0.0, 0.4043], ["N", 0.1667, 0.3333, 0.4043], ["N", 0.3333, 0.6667, 0.4043], ["N", 0.3333, 0.1667, 0.4043], ["N", 0.5, 0.5, 0.4043], ["N", 0.6667, 0.8333, 0.4043], ["N", 0.5, 0.0, 0.4043], ["N", 0.6667, 0.3333, 0.4043], ["N", 0.8333, 0.6667, 0.4043], ["N", 0.8333, 0.1667, 0.4043], ["Ga", 0.0, 0.5, 0.364], ["Ga", 0.1667, 0.8333, 0.364], ["Ga", 0.0, 0.0, 0.364], ["Ga", 0.1667, 0.3333, 0.364], ["Ga", 0.3333, 0.6667, 0.364], ["Ga", 0.3333, 0.1667, 0.364], ["Ga", 0.5, 0.5, 0.364], ["Ga", 0.6667, 0.8333, 0.364], ["Ga", 0.5, 0.0, 0.364], ["Ga", 0.6667, 0.3333, 0.364], ["Ga", 0.8333, 0.6667, 0.364], ["Ga", 0.8333, 0.1667, 0.364], ["N", 0.1667, 0.6667, 0.3508], ["N", 0.3333, 1.0, 0.3508], ["N", 0.1667, 0.1667, 0.3508], ["N", 0.3333, 0.5, 0.3508], ["N", 0.5, 0.8333, 0.3508], ["N", 0.5, 0.3333, 0.3508], ["N", 0.6667, 0.6667, 0.3508], ["N", 0.8333, 1.0, 0.3508], ["N", 0.6667, 0.1667, 0.3508], ["N", 0.8333, 0.5, 0.3508], ["N", 0.0, 0.8333, 0.3508], ["N", 1.0, 0.3333, 0.3508], ["H", 0.3333, 1.0, 0.3298], ["H", 0.1667, 0.1667, 0.3298], ["H", 0.3333, 0.5, 0.3298], ["H", 0.5, 0.8333, 0.3298], ["H", 0.6667, 0.6667, 0.3298], ["H", 0.6667, 0.1667, 0.3298], ["H", 0.8333, 0.5, 0.3298], ["H", 0.0, 0.8333, 0.3298], ["H", 1.0, 0.3333, 0.3298], ["Ga", 0.9989, 0.5004, 0.0004], ["Ga", 0.1697, 0.836, 0.998], ["Ga", 0.9985, 0.0001, 0.0014], ["Ga", 0.1623, 0.3302, 0.9994], ["Ga", 0.3365, 0.6735, 0.9984], ["Ga", 0.3327, 0.1672, 0.0025], ["Ga", 0.4996, 0.5043, 0.0017], ["Ga", 0.669, 0.8344, 0.9984], ["Ga", 0.5037, 0.0054, 0.0038], ["Ga", 0.6678, 0.3368, 0.0015], ["Ga", 0.8358, 0.6702, 0.0018], ["Ga", 0.8252, 0.1636, 0.9966], ["N", 0.1681, 0.6674, 0.0122], ["N", 0.3325, 0.0014, 0.0143], ["N", 0.165, 0.1673, 0.0139], ["N", 0.3292, 0.5017, 0.012], ["N", 0.5039, 0.8343, 0.0134], ["N", 0.5002, 0.3369, 0.0139], ["N", 0.6677, 0.6692, 0.0136], ["N", 0.8309, 0.0006, 0.0125], ["N", 0.6701, 0.1737, 0.0145], ["N", 0.8344, 0.503, 0.014], ["N", 0.0042, 0.8357, 0.0135], ["N", 0.9965, 0.3312, 0.0123], ["Ga", 0.1673, 0.6671, 0.0528], ["Ga", 0.3323, 0.9995, 0.0539], ["Ga", 0.1661, 0.167, 0.0538], ["Ga", 0.3317, 0.5003, 0.0529], ["Ga", 0.5009, 0.8325, 0.0534], ["Ga", 0.5004, 0.3338, 0.054], ["Ga", 0.6671, 0.6678, 0.0537], ["Ga", 0.8322, 0.0003, 0.0529], ["Ga", 0.6685, 0.1682, 0.054], ["Ga", 0.8338, 0.5004, 0.0539], ["Ga", 0.0016, 0.834, 0.0535], ["Ga", 0.9989, 0.3323, 0.0526], ["N", 0.0, 0.5, 0.0667], ["N", 0.1667, 0.8333, 0.0667], ["N", 0.0, 0.0, 0.0667], ["N", 0.1667, 0.3333, 0.0667], ["N", 0.3333, 0.6667, 0.0667], ["N", 0.3333, 0.1667, 0.0667], ["N", 0.5, 0.5, 0.0667], ["N", 0.6667, 0.8333, 0.0667], ["N", 0.5, 0.0, 0.0667], ["N", 0.6667, 0.3333, 0.0667], ["N", 0.8333, 0.6667, 0.0667], ["N", 0.8333, 0.1667, 0.0667], ["Ga", 0.0, 0.5, 0.107], ["Ga", 0.1667, 0.8333, 0.107], ["Ga", 0.0, 0.0, 0.107], ["Ga", 0.1667, 0.3333, 0.107], ["Ga", 0.3333, 0.6667, 0.107], ["Ga", 0.3333, 0.1667, 0.107], ["Ga", 0.5, 0.5, 0.107], ["Ga", 0.6667, 0.8333, 0.107], ["Ga", 0.5, 0.0, 0.107], ["Ga", 0.6667, 0.3333, 0.107], ["Ga", 0.8333, 0.6667, 0.107], ["Ga", 0.8333, 0.1667, 0.107], ["N", 0.1667, 0.6667, 0.1202], ["N", 0.3333, 1.0, 0.1202], ["N", 0.1667, 0.1667, 0.1202], ["N", 0.3333, 0.5, 0.1202], ["N", 0.5, 0.8333, 0.1202], ["N", 0.5, 0.3333, 0.1202], ["N", 0.6667, 0.6667, 0.1202], ["N", 0.8333, 1.0, 0.1202], ["N", 0.6667, 0.1667, 0.1202], ["N", 0.8333, 0.5, 0.1202], ["N", 0.0, 0.8333, 0.1202], ["N", 1.0, 0.3333, 0.1202], ["Ga", 0.1667, 0.6667, 0.1605], ["Ga", 0.3333, 1.0, 0.1605], ["Ga", 0.1667, 0.1667, 0.1605], ["Ga", 0.3333, 0.5, 0.1605], ["Ga", 0.5, 0.8333, 0.1605], ["Ga", 0.5, 0.3333, 0.1605], ["Ga", 0.6667, 0.6667, 0.1605], ["Ga", 0.8333, 1.0, 0.1605], ["Ga", 0.6667, 0.1667, 0.1605], ["Ga", 0.8333, 0.5, 0.1605], ["Ga", 0.0, 0.8333, 0.1605], ["Ga", 1.0, 0.3333, 0.1605], ["N", 0.0, 0.5, 0.1737], ["N", 0.1667, 0.8333, 0.1737], ["N", 0.0, 0.0, 0.1737], ["N", 0.1667, 0.3333, 0.1737], ["N", 0.3333, 0.6667, 0.1737], ["N", 0.3333, 0.1667, 0.1737], ["N", 0.5, 0.5, 0.1737], ["N", 0.6667, 0.8333, 0.1737], ["N", 0.5, 0.0, 0.1737], ["N", 0.6667, 0.3333, 0.1737], ["N", 0.8333, 0.6667, 0.1737], ["N", 0.8333, 0.1667, 0.1737], ["Ga", 0.0, 0.5, 0.214], ["Ga", 0.1667, 0.8333, 0.214], ["Ga", 0.0, 0.0, 0.214], ["Ga", 0.1667, 0.3333, 0.214], ["Ga", 0.3333, 0.6667, 0.214], ["Ga", 0.3333, 0.1667, 0.214], ["Ga", 0.5, 0.5, 0.214], ["Ga", 0.6667, 0.8333, 0.214], ["Ga", 0.5, 0.0, 0.214], ["Ga", 0.6667, 0.3333, 0.214], ["Ga", 0.8333, 0.6667, 0.214], ["Ga", 0.8333, 0.1667, 0.214], ["N", 0.1667, 0.6667, 0.2272], ["N", 0.3333, 1.0, 0.2272], ["N", 0.1667, 0.1667, 0.2272], ["N", 0.3333, 0.5, 0.2272], ["N", 0.5, 0.8333, 0.2272], ["N", 0.5, 0.3333, 0.2272], ["N", 0.6667, 0.6667, 0.2272], ["N", 0.8333, 1.0, 0.2272], ["N", 0.6667, 0.1667, 0.2272], ["N", 0.8333, 0.5, 0.2272], ["N", 0.0, 0.8333, 0.2272], ["N", 1.0, 0.3333, 0.2272], ["H", 0.3333, 1.0, 0.2482], ["H", 0.1667, 0.1667, 0.2482], ["H", 0.3333, 0.5, 0.2482], ["H", 0.5, 0.8333, 0.2482], ["H", 0.6667, 0.6667, 0.2482], ["H", 0.6667, 0.1667, 0.2482], ["H", 0.8333, 0.5, 0.2482], ["H", 0.0, 0.8333, 0.2482], ["H", 1.0, 0.3333, 0.2482], ["O", 0.4818, 0.6164, 0.9091], ["O", 0.9982, 0.7234, 0.779], ["Ga", 0.1209, 0.9157, 0.7921], ["O", 0.608, 0.9705, 0.6585], ["O", 0.6785, 0.3246, 0.714], ["O", 0.0206, 0.181, 0.7651], ["Ga", 0.4751, 0.8861, 0.6854], ["Ga", 0.0102, 0.0199, 0.6788], ["Ga", 0.8289, 0.7988, 0.83], ["O", 0.0005, 0.9926, 0.9631], ["O", 0.5455, 0.8624, 0.8032], ["O", 0.2626, 0.0813, 0.8117], ["O", 0.7672, 0.2656, 0.6625], ["Ga", 0.6859, 0.3646, 0.677], ["Ga", 0.6583, 0.0495, 0.7923], ["O", 0.8516, 0.6765, 0.9636], ["Ga", 0.0203, 0.8401, 0.6304], ["Ga", 0.8904, 0.5302, 0.8451], ["O", 0.6612, 0.3679, 0.9631], ["Ga", 0.0142, 0.7123, 0.7411], ["O", 0.4887, 0.5823, 0.8493], ["N", 0.3537, 0.7613, 0.8706], ["Ga", 0.2948, 0.9957, 0.7418], ["O", 0.9998, 0.4959, 0.6163], ["O", 0.8147, 0.0929, 0.8137], ["Ga", 0.4409, 0.1713, 0.7931], ["N", 0.449, 0.1533, 0.7556], ["O", 0.1983, 0.8425, 0.9612], ["Ga", 0.2575, 0.4912, 0.6934], ["O", 0.7872, 0.5348, 0.9124], ["Ga", 0.3233, 0.8374, 0.6295], ["O", 0.5155, 0.3449, 0.8121], ["O", 0.4958, 0.2745, 0.6657], ["O", 0.307, 0.647, 0.8143], ["Ga", 0.3565, 0.1052, 0.9076], ["O", 0.1244, 0.9831, 0.7563], ["Ga", 0.4962, 0.3168, 0.6291], ["O", 0.545, 0.4968, 0.6171], ["Ga", 0.3383, 0.2387, 0.6879], ["N", 0.8092, 0.1665, 0.9581], ["Ga", 0.911, 0.7011, 0.8892], ["O", 0.1698, 0.5085, 0.7242], ["Ga", 0.5062, 0.6667, 0.9438], ["O", 0.8556, 0.6972, 0.6153], ["Ga", 0.3608, 0.7929, 0.7891], ["O", 0.3041, 0.6664, 0.6184], ["Ga", 0.2872, 0.7035, 0.7281], ["N", 0.1732, 0.3425, 0.6151], ["O", 0.0156, 0.619, 0.8781], ["Ga", 0.4493, 0.9462, 0.8784], ["Ga", 0.1917, 0.8908, 0.6886], ["O", 0.9065, 0.0918, 0.6624], ["O", 0.0611, 0.6021, 0.8262], ["O", 0.7793, 0.8852, 0.8565], ["O", 0.9687, 0.4802, 0.9623], ["O", 0.3567, 0.4046, 0.696], ["Ga", 0.4188, 0.4033, 0.8341], ["O", 0.2042, 0.4835, 0.8654], ["Ga", 0.5936, 0.1458, 0.7368], ["Ga", 0.3973, 0.6206, 0.8776], ["Ga", 0.8434, 0.7155, 0.6844], ["O", 0.9396, 0.9666, 0.7127], ["Ga", 0.4919, 0.352, 0.9501], ["O", 0.3654, 0.0614, 0.8704], ["O", 0.9234, 0.504, 0.748], ["N", 0.8985, 0.8398, 0.9083], ["Ga", 0.9782, 0.5498, 0.7905], ["O", 0.1686, 0.8373, 0.6138], ["Ga", 0.6573, 0.3666, 0.8967], ["Ga", 0.1635, 0.1858, 0.6284], ["Ga", 0.1229, 0.2956, 0.8584], ["O", 0.8052, 0.4749, 0.8085], ["Ga", 0.6502, 0.2308, 0.8441], ["Ga", 0.8922, 0.29, 0.8888], ["Ga", 0.6495, 0.1329, 0.6343], ["O", 0.2704, 0.0694, 0.7054], ["O", 0.8548, 0.6587, 0.7191], ["O", 0.9661, 0.9405, 0.8055], ["Ga", 0.6436, 0.1201, 0.9386], ["O", 0.3312, 0.1999, 0.9647], ["O", 0.1039, 0.4236, 0.668], ["Ga", 0.8573, 0.8308, 0.9446], ["O", 0.1278, 0.2934, 0.9612], ["Ga", 0.6907, 0.6548, 0.635], ["Ga", 0.9859, 0.1228, 0.801], ["Ga", 0.1747, 0.6404, 0.8577], ["Ga", 0.0057, 0.3814, 0.7423], ["Ga", 0.9484, 0.9823, 0.8827], ["O", 0.576, 0.1395, 0.8116], ["N", 0.4559, 0.0012, 0.9168], ["O", 0.3276, 0.1877, 0.6143], ["O", 0.6815, 0.806, 0.9597], ["Ga", 0.2089, 0.4622, 0.8009], ["O", 0.0275, 0.0034, 0.6154], ["O", 0.1947, 0.109, 0.9135], ["O", 0.0316, 0.3853, 0.9126], ["O", 0.7378, 0.5448, 0.6654], ["O", 0.6373, 0.4929, 0.76], ["N", 0.9452, 0.1563, 0.8739], ["Ga", 0.3622, 0.8749, 0.9468], ["O", 0.3195, 0.8781, 0.6656], ["O", 0.3757, 0.6952, 0.6946], ["Ga", 0.663, 0.5073, 0.7961], ["O", 0.9299, 0.2528, 0.7149], ["O", 0.4885, 0.2966, 0.9151], ["Ga", 0.1375, 0.4736, 0.6306], ["O", 0.0661, 0.4481, 0.7789], ["O", 0.6725, 0.8047, 0.6162], ["O", 0.4921, 0.9916, 0.7146], ["N", 0.0237, 0.8525, 0.6692], ["O", 0.6333, 0.2827, 0.6157], ["O", 0.6096, 0.3527, 0.8613], ["O", 0.2754, 0.8917, 0.7828], ["O", 0.3843, 0.7211, 0.7579], ["O", 0.8439, 0.3434, 0.8553], ["Ga", 0.7491, 0.9462, 0.6435], ["O", 0.493, 0.5084, 0.963], ["Ga", 0.8348, 0.5153, 0.9477], ["Ga", 0.0215, 0.0562, 0.7428], ["O", 0.7446, 0.7856, 0.6641], ["O", 0.0629, 0.9584, 0.8589], ["Ga", 0.4991, 0.6704, 0.8139], ["O", 0.6766, 0.6775, 0.8075], ["N", 0.1884, 0.8059, 0.7234], ["O", 0.2805, 0.2692, 0.8566], ["O", 0.3812, 0.4743, 0.8008], ["O", 0.3792, 0.7137, 0.9601], ["O", 0.477, 0.9948, 0.6149], ["Ga", 0.7473, 0.478, 0.7364], ["Ga", 0.7804, 0.0482, 0.8507], ["O", 0.7184, 0.1343, 0.7596], ["O", 0.8388, 0.6665, 0.8525], ["O", 0.7755, 0.1001, 0.6151], ["Ga", 0.238, 0.0836, 0.8493], ["O", 0.1796, 0.159, 0.6649], ["O", 0.5115, 0.019, 0.967], ["Ga", 0.1557, 0.1474, 0.9471], ["Ga", 0.9773, 0.319, 0.9462], ["Ga", 0.9237, 0.2608, 0.678], ["O", 0.6298, 0.0654, 0.8624], ["O", 0.1031, 0.2876, 0.8197], ["O", 0.7288, 0.254, 0.9093]]}, "definitions": "The barrier for holes is the channel's valence edge less the insulator's, and that for electrons is the insulator's conduction edge less the channel's. By our own rule, the glass's valence edge passes over one filled level for every 20 anions, which in oxides usually puts it 0.2 to 0.7 eV under the highest, and with nitrogen can put it further. Its conduction edge passes over up to as many empty levels that are spread over fewer than ten atoms.", "run_times": ["r²SCAN and HSE06 on the channel's crystal (4 atoms): 11 s on 16 vCPUs (Intel Xeon).", "melt, quench and vibrations of the glass with PET-MAD, 6 runs (124 atoms): 2,705 to 3,780 s each on 4 vCPUs (AMD EPYC).", "r²SCAN relaxation of the glass in the DFT code, 6 runs (124 atoms): 162 to 2,187 s each on 16 vCPUs (AMD EPYC, Intel Xeon).", "levels of the glass in the DFT code, once with HSE06 and twice with dielectric-dependent PBE0, 6 runs (124 atoms): 413 to 1,172 s each on 16 vCPUs (AMD EPYC, Intel Xeon).", "melt and quench of the insulator on the channel with PET-MAD, 10 runs (310 atoms): 1,647 to 2,673 s each on 16 vCPUs (AMD EPYC).", "r²SCAN relaxation of the stack in the DFT code, 10 runs (400 atoms): 350 to 1,245 s each on 16 vCPUs (AMD EPYC, Intel Xeon)."]}